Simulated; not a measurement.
{"formula": "Rb2CaP4O12", "space_group": "I-4", "property": "refractive index and optical absorption", "method": {"name": "r²SCAN by independent particles, moved to HSE06's gap, without excitons, local fields, phonons or spin–orbit coupling", "program": "dft", "known_error": "In our tests on 54 crystals with direct gaps over 1.2 eV, it missed the refractive index measured below the gap by 3% on average, while Abbe numbers were about a quarter too high, and absorption near the edge was often only half the measured."}, "notes": ["The onsets share the error of HSE06's gap. In our tests on 19 crystals other than halides to which it gave over 6 eV, HSE06 missed the measured gap, mostly an edge of absorption, by 0.65 eV on average, and was usually too narrow.", "The remaining notes are on the crystal's structure and ground state.", "The gap in r²SCAN is typically 20 to 30% too narrow, by our tests."], "values": {"refractive_index_at_long_wavelengths": 1.56, "electronic_permittivity": 2.43, "refractive_index_at_589_nm": 1.57, "refractive_index_at_589_nm_by_polarisation": {"across c": 1.57, "along c": 1.58}, "birefringence_at_long_wavelengths": 0.011, "birefringence_at_589_nm": 0.011, "abbe_number": 82, "onset_of_direct_absorption_at_1_per_μm_eV": 8.37, "onset_above_band_gap_eV": 0.75, "onset_of_direct_absorption_at_10_per_μm_eV": 9.2, "direct_absorption_at_589_nm_per_μm": 0, "efficiency_of_an_ideal_solar_cell_0.5_μm_thick_by_direct_absorption_percent": 0.0}, "structure": {"cell": {"a": 7.516, "c": 10.028}, "sites": [["Rb", "4e", 0, 0, 0.1715], ["Ca", "2c", 0, 0.5, 0.25], ["P", "8g", 0.1624, 0.2109, 0.5311], ["O", "8g", 0.046, 0.8102, 0.5704], ["O", "8g", 0.1228, 0.6883, 0.0457], ["O", "8g", 0.1771, 0.7381, 0.3428]], "relaxed_in": "r²SCAN", "starting_structure": "a guess, made by putting other elements into another crystal's structure, and relaxing or resizing it with learned potentials"}, "ground_state": {"method": "r²SCAN", "program": "dft", "energy_above_hull_meV_per_atom": 1, "magnetic_order": "none"}, "notes_on_the_results": {"notes": ["Every transition is moved up by 1.09 eV, which makes the least direct gap 7.70 eV, as in HSE06. The band gap in HSE06 is 7.62 eV, and without phonons nothing is absorbed between the two.", "The transition across r²SCAN's least direct gap, at Γ, is forbidden or nearly so: its Kane energy 2|p|²/m is under 0.01 eV. The first transition at that point whose mean Kane energy is 1 eV or more lies 0.76 eV higher.", "Direct absorption that is under 1 per μm, but can still matter in a thick piece, begins at the least direct gap of 7.70 eV.", "Some polarisation reaches 1 per μm at 8.27 eV, and at 8.43 eV all of them do, a spread of 0.16 eV. By axis, it is first reached at 8.43 eV across c and 8.27 eV along c.", "Up to 15 eV, the mean ε₂, smoothed by 0.1 eV, has peaks of 3.1 at 11.0 eV and 2.3 at 14.6 eV."]}, "run_times": {"this_property": ["HSE06 single point with band energies (19 atoms, 16 k-points, bands at 2 k-points): 35 s on 16 vCPUs (Intel Xeon).", "r²SCAN single point with independent-particle optics (19 atoms, 4×4×4 k-mesh, 133 bands, k·p interpolation between the k-points): 61 s on 4 vCPUs (Intel Xeon).", "r²SCAN single point with independent-particle optics (19 atoms, 4×4×4 k-mesh, 1 k-point for the optics, 50 empty bands): 28 s on 4 vCPUs (Intel Xeon).", "Together these used 15 vCPU-minutes."]}}